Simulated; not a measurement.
{"formula": "RbH2PO4", "space_group": "P2_1/c", "property": "band gap under pressure", "method": {"name": "r²SCAN, from cells of slightly less and more volume with the shape and atoms relaxed, at 0 K", "program": "dft", "known_error": "In our tests of r²SCAN on nine mostly stiff crystals without moments, the gap's dE/d ln V was on average 1.0 eV from the measured one and its dE/dP 7 meV per GPa, though a soft crystal's error per GPa can be many times that."}, "notes": ["The remaining notes are on the crystal's structure and ground state.", "The gap in r²SCAN is typically 20 to 30% too narrow, by our tests."], "caution": "The crystal's structure or ground state is in some doubt; see the notes after the results.", "structure": {"cell": {"a": 7.604, "b": 6.19, "c": 9.521, "beta": 108.13}, "sites": [["Rb", "4e", 0.2694, 0.2351, 0.2905], ["H", "2a", 0, 0, 0], ["H", "2c", 0, 0, 0.5], ["H", "4e", 0.3567, 0.7264, 0.3335], ["P", "4e", 0.2365, 0.7458, 0.0188], ["O", "4e", 0.0821, 0.5923, 0.9289], ["O", "4e", 0.1601, 0.5211, 0.5084], ["O", "4e", 0.3254, 0.6689, 0.1751], ["O", "4e", 0.3943, 0.7439, 0.9439]], "relaxed_in": "r²SCAN", "starting_structure": "a calculated one from the Materials Project"}, "values": {"gap_slope_with_pressure_meV_per_GPa": 150, "gap_slope_with_log_volume_eV": -3.7, "least_direct_gap_slope_with_log_volume_eV": -3.7, "hydrostatic_bulk_modulus_GPa": 24.6}, "ground_state": {"method": "r²SCAN", "program": "dft", "energy_above_hull_meV_per_atom": 9, "band_gap_eV": 5.99, "magnetic_order": "none"}, "notes_on_the_results": {"notes": ["With 2% less and more volume (steps of 0.02 in ln V), and the shape and atoms relaxed, the pressure changes by +0.51 and −0.47 GPa, which is a bulk modulus of 24.6 GPa. Each 1% of volume changes a by 0.45%, b by 0.48% and c by 0.10%, and the angles too.", "The r²SCAN gap changes by +74 meV when squeezed and by −74 meV when stretched, so dE/d ln V is −3.70 eV and dE/dP is 150.1 meV per GPa.", "The gap stays direct, so the least direct gap has nearly the same slope.", "The remaining notes are on the crystal's structure and ground state.", "The crystal lies 9 meV per atom above another structure of this formula, one from the Materials Project in space group Fdd2."]}, "run_times": {"this_property": ["r²SCAN relaxation in a fixed cell, 9 runs (32 atoms, 100 k-points): from 15 s (2 steps) to 44 s (7 steps) on 16 vCPUs (Intel Xeon), summing to 4.7 min.", "r²SCAN single point with band energies, 3 runs (32 atoms, 24 k-points, bands at 36 k-points): 8 to 12 s each on 16 vCPUs, summing to 31 s.", "Together these used 83 vCPU-minutes."]}}